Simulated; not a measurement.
{"formula": "AlMo4Se8", "space_group": "F-43m", "property": "magnetic ground state among collinear orders", "method": {"name": "r²SCAN", "program": "dft", "known_error": "On insulators without a U in our tests, it told rightly whether a magnet has a net moment or is an antiferromagnet in 124 of 135, missed measured ordered moments by 0.4 μB on average, and gave an order to 9 of 22 that really have none. Its competing phases and elements may have used any of our builds. Put on one zero, their energies agreed within 0.13 meV per atom in nine of ten, but about one magnetic run in fifty ended in another state."}, "notes": ["The moments are spins alone, and a site's is that within a sphere whose radius is about 0.4 of its atom's shortest bond."], "caution": "Some of these results are doubtful; see the notes after them.", "values": {"magnetic_order": "ferromagnetic", "kind_of_order_is_decided_in_this_method": false, "net_moment_μB_per_formula_unit": 1.0, "magnetisation_T": 0.043, "site_moments_μB": {"Mo": 0.19}, "list_of_orders_from_another_structure_or_filling": [{"order": "parallel spins", "energy_meV_per_magnetic_atom": 0}, {"order": "spins opposed in 3/5 of the Mo–Mo pairs at 4.36 Å", "energy_meV_per_magnetic_atom": 0.7}, {"order": "spins opposed in 4/5 of the Mo–Mo pairs at 4.36 Å", "energy_meV_per_magnetic_atom": 1.7}]}, "structure": {"cell": {"a": 10.252}, "sites": [["Al", "4a", 0, 0, 0], ["Mo", "16e", 0.4007, 0.4007, 0.4007], ["Se", "16e", 0.1353, 0.1353, 0.1353], ["Se", "16e", 0.6351, 0.6351, 0.6351]], "relaxed_in": "r²SCAN", "starting_structure": "a calculated one, made by putting other elements into a structure from the Materials Project or the Crystallography Open Database and relaxing it with the learned potential PET-OMat"}, "ground_state": {"method": "r²SCAN", "program": "dft", "energy_above_hull_meV_per_atom": 8}, "notes_on_the_results": {"notes": ["By their coarse meshes of k-points, the list's energies can be several meV off.", "The runs in the list of orders had another structure, spin state or filling of the orbitals than the ground state, so their energies don't measure the coupling of its spins.", "The magnetic order is undecided, since the lowest states are too close to rank with confidence. One of them has opposed spins and no net moment, and the values are for another.", "This is the lowest state found from 22 collinear starts. The list's distances and energies, per Mo, are from rougher runs with fewer k-points, on one structure close to the final one. With the two compared states relaxed and with the full k-points, the best other state lies 0.7 meV per Mo higher. In the rougher runs, an opposed order at +0.7 meV per Mo has a gap in r²SCAN that is 0.07 eV wider than parallel spins'.", "Parallel spins gain 26 meV per Mo on leaving the crystal's symmetry, under which the electrons share a degenerate level's orbitals equally. That comes from filling some of those orbitals rather than others, together with the distortion, and mostly from the filling if the atoms hardly move.", "A distortion to a lower symmetry strains the crystal by up to 0.9% and shifts atoms by up to 0.05 Å, which is averaged out in the structure that is given. Before that averaging, half of Mo has 6 Se at 2.46 to 2.80 Å and half has 6 Se (2 at 2.45, 1 at 2.46 and 3 at 2.76 Å).", "In r²SCAN, a gap as narrow as this crystal's is often half the real one, or less."]}}